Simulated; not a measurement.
{"series": "Binding of C₃H₄N₂, to give Cr(III) with n × pyrazole, at a net charge of +3", "what_changes": "the number of ligands, n", "about": "These values are gathered from the members' own records, and the series may have further members that aren't given here. A pair of members is compared in the methods that have both. The methods disagree on it if two put it in opposite orders, each by more than any stated margin, and it's otherwise too close to tell if one is within that margin. Signs are counted likewise. A percentage is null where the mean size is within the margin. Agreement between methods doesn't show that they're right.", "quantities": [{"quantity": "log₁₀ K of binding, with 12 outer waters", "methods_and_checks": ["Single points in def2-TZVPD and SMD water, with any CCSD(T) in a local approximation (DLPNO) and near its basis limit, on B3LYP-D4's structures and vibrations of the lowest forms that a learned potential proposed, at 25 °C. Any CCSD(T) has ωB97M-V's outer waters. All methods share their arrangements, which scatter by about 6 kJ/mol a solute, so small differences between members may be chance. Against 553 binding constants that were measured, or follow from measured constants, ωB97M-V's values with 12 outer waters were 2.5 powers of ten off on average (50% of their mean size), with a mean error of +1.8. The other methods' average misses were: PBE0-D3(BJ) 3.3, r²SCAN-D4 2.9, CCSD(T) 2.5 (on 131). Between like-charged cases that differ only in the ion or the ligand, the 2741 changes were off by 67% of their measured mean size, and 92% of the 1754 of a power of ten or more had the right sign. Within one oxidation state, the 2708 changes were off by 67% of their measured mean size, and 92% of the 1736 of a power of ten or more had the right sign. The check of ωB97M-V, whose marks were 2 powers of ten, 50% and 85%, was missed."], "members": [{"member": "n = 1", "note": "[Cr(H₂O)₆]³⁺ + C₃H₄N₂ ⇌ [Cr(C₃H₄N₂)(H₂O)₅]³⁺ + H₂O.", "ωB97M-V": 4.3, "PBE0-D3(BJ)": 3.8, "r²SCAN-D4": 3.6}, {"member": "n = 2", "note": "[Cr(C₃H₄N₂)(H₂O)₅]³⁺ + C₃H₄N₂ ⇌ [Cr(C₃H₄N₂)₂(H₂O)₄]³⁺ + H₂O.", "ωB97M-V": 4.1, "PBE0-D3(BJ)": 4.0, "r²SCAN-D4": 3.6}], "agreement": {"margin": 0.5, "all methods": {"on_each_member's_sign": {"agree": 2, "disagree": 0}, "on_each_pair's_order": {"agree": 0, "disagree": 0, "too_close_to_tell": 1}}, "PBE0-D3(BJ) against ωB97M-V": {"on_each_member's_sign": {"agree": 2, "disagree": 0}, "on_each_pair's_order": {"agree": 0, "disagree": 0, "too_close_to_tell": 1}, "mean_difference": -0.3, "mean_absolute_difference_as_percent_of_the_mean_size": 7.1, "mean_absolute_difference_in_changes_between_members_as_percent_of_their_mean_size": null}, "r²SCAN-D4 against ωB97M-V": {"on_each_member's_sign": {"agree": 2, "disagree": 0}, "on_each_pair's_order": {"agree": 0, "disagree": 0, "too_close_to_tell": 1}, "mean_difference": -0.6, "mean_absolute_difference_as_percent_of_the_mean_size": 14.3, "mean_absolute_difference_in_changes_between_members_as_percent_of_their_mean_size": null}}}, {"quantity": "log₁₀ K of binding, with no outer waters", "methods_and_checks": ["Single points in def2-TZVPD and SMD water, with any CCSD(T) in a local approximation (DLPNO) and near its basis limit, on B3LYP-D4's structures and vibrations of the lowest forms that a learned potential proposed, at 25 °C. Each species' form was chosen by ωB97M-V, allowing for outer waters, and so needn't be its lowest without them, or in another method. Against 553 binding constants that were measured, or follow from measured constants, ωB97M-V's values with no outer waters were 9.3 powers of ten off on average (185% of their mean size), with a mean error of +9.3. The other methods' average misses were: PBE0-D3(BJ) 10.0, r²SCAN-D4 10.1, LC-ωPBE-D3(BJ) 10.4, CCSD(T) 9.1 (on 188). Between like-charged cases that differ only in the ion or the ligand, the 2741 changes were off by 121% of their measured mean size, and 93% of the 1754 of a power of ten or more had the right sign. Within one oxidation state, the 2708 changes were off by 120% of their measured mean size, and 93% of the 1736 of a power of ten or more had the right sign. The check of ωB97M-V, whose marks were 2 powers of ten, 50% and 85%, was missed."], "members": [{"member": "n = 1", "note": "[Cr(H₂O)₆]³⁺ + C₃H₄N₂ ⇌ [Cr(C₃H₄N₂)(H₂O)₅]³⁺ + H₂O.", "ωB97M-V": 4.0, "PBE0-D3(BJ)": 5.0, "r²SCAN-D4": 4.2, "LC-ωPBE-D3(BJ)": 5.4}, {"member": "n = 2", "note": "[Cr(C₃H₄N₂)(H₂O)₅]³⁺ + C₃H₄N₂ ⇌ [Cr(C₃H₄N₂)₂(H₂O)₄]³⁺ + H₂O.", "ωB97M-V": 3.7, "PBE0-D3(BJ)": 4.5, "r²SCAN-D4": 3.8, "LC-ωPBE-D3(BJ)": 5.1}], "agreement": {"margin": 0.5, "all methods": {"on_each_member's_sign": {"agree": 2, "disagree": 0}, "on_each_pair's_order": {"agree": 0, "disagree": 0, "too_close_to_tell": 1}}, "PBE0-D3(BJ) against ωB97M-V": {"on_each_member's_sign": {"agree": 2, "disagree": 0}, "on_each_pair's_order": {"agree": 0, "disagree": 0, "too_close_to_tell": 1}, "mean_difference": 0.9, "mean_absolute_difference_as_percent_of_the_mean_size": 23.4, "mean_absolute_difference_in_changes_between_members_as_percent_of_their_mean_size": null}, "r²SCAN-D4 against ωB97M-V": {"on_each_member's_sign": {"agree": 2, "disagree": 0}, "on_each_pair's_order": {"agree": 0, "disagree": 0, "too_close_to_tell": 1}, "mean_difference": 0.15, "mean_absolute_difference_as_percent_of_the_mean_size": 3.9, "mean_absolute_difference_in_changes_between_members_as_percent_of_their_mean_size": null}, "LC-ωPBE-D3(BJ) against ωB97M-V": {"on_each_member's_sign": {"agree": 2, "disagree": 0}, "on_each_pair's_order": {"agree": 0, "disagree": 0, "too_close_to_tell": 1}, "mean_difference": 1.4, "mean_absolute_difference_as_percent_of_the_mean_size": 36.4, "mean_absolute_difference_in_changes_between_members_as_percent_of_their_mean_size": null}}}, {"quantity": "the product's shortest bond from the centre to that ligand, in Å", "methods_and_checks": ["B3LYP-D4 in C-PCM water, with no outer waters. Each species' form was chosen by ωB97M-V, allowing for outer waters, and so needn't be its lowest without them, or in another method."], "members": [{"member": "n = 1", "note": "In [Cr(C₃H₄N₂)(H₂O)₅]³⁺.", "B3LYP-D4": 2.009}, {"member": "n = 2", "note": "In [Cr(C₃H₄N₂)₂(H₂O)₄]³⁺.", "B3LYP-D4": 2.009}]}]}